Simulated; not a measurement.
{"formula": "La2YSnO", "space_group": "P4/mmm", "property": "plasma frequency and Fermi velocity", "method": {"name": "r²SCAN", "program": "The DFT code and BoltzTraP2 26.3.1", "known_error": "In our tests on 28 metals, its plasma frequencies missed the measured ones by 13% in the median and were mostly too high, most of all in the magnets Fe and FeSn, at 1.7 and 2.6 times the measured."}, "notes": ["BoltzTraP2 interpolated the bands from 165 irreducible k-points. The sums over the Fermi surface are at 300 K, without spin–orbit coupling. The plasma frequency is Drude's, unscreened. All electrons are taken to have one mean free path λ, which isn't calculated. Correlations that make electrons heavier are left out."], "values": {"plasma_frequency_eV": 3.92, "rms_fermi_velocity_1e5_m_per_s": 4.45, "resistivity_times_mean_free_path_1e-16_ohm_m2": 14.9, "lowest_plasma_frequency_eV": 3.76, "highest_plasma_frequency_eV": 4.21, "resistivity_times_mean_free_path_along_best_axis_1e-16_ohm_m2": 12.7, "resistivity_times_mean_free_path_along_worst_axis_1e-16_ohm_m2": 16.3}, "structure": {"cell": {"a": 5.129, "c": 4.7}, "sites": [["La", "2e", 0, 0.5, 0.5], ["Y", "1a", 0, 0, 0], ["Sn", "1c", 0.5, 0.5, 0], ["O", "1b", 0, 0, 0.5]], "relaxed_in": "r²SCAN", "starting_structure": "a calculated one from the Alexandria database"}, "ground_state": {"method": "r²SCAN", "program": "dft", "energy_above_hull_meV_per_atom": 107, "magnetic_order": "none"}, "notes_on_the_results": {"notes": ["The plasma frequency is 3.76 eV in the ab plane and 4.21 along c, with a root mean square of 3.92. On their own k-mesh, these sums have 0.73 states per eV and atom at the Fermi level.", "The resistivity times λ is 16.3 × 10⁻¹⁶ Ω m² in the ab plane and 12.7 along c, with a harmonic mean of 14.9."]}, "run_times": {"this_property": ["r²SCAN single point with band energies, 3 runs (5 atoms, 360 k-points): from 7 s (bands at 70 k-points) to 11 s (bands at 320 k-points) on 4 vCPUs (AMD EPYC), summing to 25 s.", "BoltzTraP2, band interpolation and Boltzmann transport, 2 runs (5 atoms, 5 bands): 3 s (165 irreducible k-points) and 4 s (70 irreducible k-points) on 4 vCPUs (Intel Xeon).", "Together these used 2.1 vCPU-minutes."]}}